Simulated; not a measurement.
{"series": "Knocking F off fluorinated monoclinic HfO₂(001), with 7.6 bridging F per nm², from atom 100", "what_changes": "the kick's angle from the normal, at one azimuth", "about": "These values are gathered from the members' own records, and the series may have further members that aren't given here. A pair of members is compared in the methods that have both. The methods disagree on it if two put it in opposite orders, each by more than any stated margin, and it's otherwise too close to tell if one is within that margin. Signs are counted likewise. A percentage is null where the mean size is within the margin. Agreement between methods doesn't show that they're right.", "quantities": [{"quantity": "the least kick that takes it off, in eV", "methods_and_checks": ["Molecular dynamics in r²SCAN in VASP, on few k-points, with each threshold found to within 3%. Where surfaces are compared, each has one site, chosen for its few bonds to the host, and beside a foreign atom if any is. It needn't be the easiest site. A group's atoms all get the same velocity, and the threshold for a recoil of just one of them could be quite different. A sample was searched again in other functionals. Three thresholds in r²SCAN were checked against electron-beam damage. A threshold's largest part is the energy to free an atom, which was checked by 24 elements' cohesive energies, without zero-point or spin–orbit terms. In r²SCAN those are a mean of 0.36 eV (6%) off, and the differences between elements 0.51 eV (25%), of which 94% have the right sign. The three thresholds meet the marks that were set beforehand, and those differences miss theirs, of 20%. Neither check has a surface of this sort, so it's unchecked."], "members": [{"member": "0°", "note": "Its own record lists doubts.", "r²SCAN": 8.29}, {"member": "25°", "note": "After a weaker kick it comes back while moving fast sideways, and might then bounce off. Its own record lists doubts.", "r²SCAN": 9.57}, {"member": "50°", "note": "After a weaker kick it comes back while moving fast sideways, and might then bounce off.", "r²SCAN": 13.6}]}, {"quantity": "the frozen removal energy, in eV", "methods_and_checks": ["In VASP, on few k-points. The energy to take the kicked atoms far away with every atom frozen, theirs and the slab's, as single points on the r²SCAN structure. The slab and the free atoms are each neutral, and each the lowest that a few starting spins led to. The other methods start from r²SCAN's electronic states, and only rVV10 has long-range dispersion. Nothing relaxes, so it's more than a desorption energy. It can't be measured."], "members": [{"member": "0°", "note": "Its own record lists doubts.", "r²SCAN": 7.33, "r²SCAN+rVV10": 7.41, "PBEsol": 7.58, "RPBE": 6.78, "HSE06": 7.09}, {"member": "25°", "note": "Its own record lists doubts.", "r²SCAN": 7.33, "r²SCAN+rVV10": 7.41, "PBEsol": 7.58, "RPBE": 6.78, "HSE06": 7.09}, {"member": "50°", "r²SCAN": 7.33, "r²SCAN+rVV10": 7.41, "PBEsol": 7.58, "RPBE": 6.78, "HSE06": 7.09}], "agreement": {"margin": 0.1, "all methods": {"on_each_member's_sign": {"agree": 3, "disagree": 0}, "on_each_pair's_order": {"agree": 0, "disagree": 0, "too_close_to_tell": 3}}, "r²SCAN+rVV10 against r²SCAN": {"on_each_member's_sign": {"agree": 3, "disagree": 0}, "on_each_pair's_order": {"agree": 0, "disagree": 0, "too_close_to_tell": 3}, "mean_difference": 0.08, "mean_absolute_difference_as_percent_of_the_mean_size": 1.1, "mean_absolute_difference_in_changes_between_members_as_percent_of_their_mean_size": null}, "PBEsol against r²SCAN": {"on_each_member's_sign": {"agree": 3, "disagree": 0}, "on_each_pair's_order": {"agree": 0, "disagree": 0, "too_close_to_tell": 3}, "mean_difference": 0.25, "mean_absolute_difference_as_percent_of_the_mean_size": 3.4, "mean_absolute_difference_in_changes_between_members_as_percent_of_their_mean_size": null}, "RPBE against r²SCAN": {"on_each_member's_sign": {"agree": 3, "disagree": 0}, "on_each_pair's_order": {"agree": 0, "disagree": 0, "too_close_to_tell": 3}, "mean_difference": -0.55, "mean_absolute_difference_as_percent_of_the_mean_size": 7.5, "mean_absolute_difference_in_changes_between_members_as_percent_of_their_mean_size": null}, "HSE06 against r²SCAN": {"on_each_member's_sign": {"agree": 3, "disagree": 0}, "on_each_pair's_order": {"agree": 0, "disagree": 0, "too_close_to_tell": 3}, "mean_difference": -0.24, "mean_absolute_difference_as_percent_of_the_mean_size": 3.3, "mean_absolute_difference_in_changes_between_members_as_percent_of_their_mean_size": null}}}]}